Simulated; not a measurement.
{"formula": "Al2Te5", "space_group": "C2/m", "property": "point defect", "of": {"defect": "Al vacancy"}, "method": {"name": "r²SCAN+rVV10 supercell at one k-point, searched from several starting structures in PBEsol, corrected for its size, and set against HSE06's band edges", "program": "VASP 6.6.1, with our DFT code for the band edges and the permittivity, and pydefect 0.10.1 for the correction", "known_error": "This sort of defect wasn't checked systematically, but donors' levels deeper than 0.1 eV were 0.4 eV from measured ones on average, and anion vacancies' 0.6 eV; formation energies were 0.5 eV off for Schottky and Frenkel pairs, nearly all in halides, and a like calculation of neutral oxygen vacancies was 0.8 eV off."}, "notes": ["Charges from +3 to −3 were calculated, in a supercell of 49 atoms whose images lie 9.9 Å apart. There, at one mean-value k-point, away from Γ, VASP relaxed 23 defect structures with PBEsol, and then, with r²SCAN+rVV10, the best at each charge that the defect held. A relaxation stops, often at its first step in the second functional, once it is predicted to gain under 4 meV more in the first or 8 meV in the second, and that gain is counted. One that runs out of steps may have up to 50 meV left. The size correction (after Kumagai and Oba) uses a static permittivity of 8 to 55 by axis.", "Two or more of the vacancy's holes can bond the anions around it in many ways, and the search began from few of those. In our tests on cations' vacancies a wider one lowered some states by over 1 eV, and changed the stable charges of 25 of 38, mostly by adding a positive one low in the gap. So at the charges that hold that many holes the energy may be too high, and a stable charge or a level may be missing or wrong.", "The remaining notes are on the crystal's structure and ground state.", "Without spin–orbit coupling, a narrow gap in r²SCAN+rVV10 of a compound of Sb, Te, Hg or Tl can be too wide as well as too narrow."], "caution": "Some of these results are doubtful; see the notes after them.", "structure": {"cell": {"a": 13.705, "b": 4.168, "c": 9.945, "beta": 126.79}, "sites": [["Al", "4i", 0.3726, 0, 0.5972], ["Te", "2a", 0, 0, 0], ["Te", "4i", 0.182, 0, 0.607], ["Te", "4i", 0.4116, 0, 0.1242]], "relaxed_in": "r²SCAN+rVV10", "starting_structure": "a calculated one from the Materials Project"}, "values": {"host_band_gap_eV": 1.43, "stable_charges": [1, -2, -3], "further_charges_may_be_stable": true, "transition_levels": [{"charges": "+1/-2", "above_valence_band_eV": 0.53, "below_conduction_band_eV": 0.9}, {"charges": "-2/-3", "above_valence_band_eV": 1.0, "below_conduction_band_eV": 0.43}], "formation_energy_with_fermi_level_at_valence_band_top_eV": {"+3": 0.96, "+2": 0.88, "+1": 0.54, "-1": 1.61, "-2": 2.12, "-3": 3.12}, "formation_energy_with_fermi_level_in_mid_gap_eV": 0.69, "growth_for_these_energies": {"favours_the_defect": "most", "chemical_potentials_from_elements_at_0_K_eV": {"Al": -1.34}, "in_equilibrium_with": ["elemental Te"]}, "opposite_growth": {"chemical_potentials_from_elements_at_0_K_eV": {"Al": -1.27}, "in_equilibrium_with": ["solid Al₂Te₃ from the Materials Project"], "adds_to_formation_energy_eV": 0.07}, "unpaired_electrons": {"+1": 0, "-2": 1, "-3": 0}, "capture_of_a_carrier": {"charge_before": -1, "captures": "electron", "zero_phonon_line_eV": 0.92, "relaxation_energy_eV": 0.62, "mean_phonon_energy_meV": 14, "huang_rhys_factor": 46.0, "classical_barrier_to_nonradiative_capture_eV": 0.04, "emission_peak_if_radiative_eV": null, "emission_width_at_300_K_eV": null}}, "ground_state": {"method": "r²SCAN+rVV10", "program": "our DFT code", "energy_above_hull_meV_per_atom": 0, "magnetic_order": "none"}, "notes_on_the_results": {"notes": ["Aligned by the mean electrostatic potential, HSE06's valence-band top lies 0.19 eV below r²SCAN+rVV10's, and its conduction-band bottom 0.07 eV above r²SCAN+rVV10's, whose gap is 1.16 eV with the supercell's settings. These values leave out spin–orbit coupling, which narrows the ground state's gap by 0.03 eV. Unless it is said below, a deep level stays put while those edges move, so its depth changes by that edge's shift.", "The level (+1/−2) is where those two charges cross, but the charge 0 may be stable between them, since not every starting structure settled in the search for a distortion that traps its hole. The charge of +1 may not be stable at all, since the state at a charge of 0 may lie lower.", "At a charge of +1, one Te atom nearby moves 2.2 Å, into the empty site, and then has 2 Te at 2.81 Å. At a charge of −2, with one unpaired electron and 50% of the atoms' spin on one Te, its 4 nearest Te (at first 2.57 to 2.68 Å away) move by up to 0.3 Å outwards and 0.3 Å inwards. At a charge of −3, its 4 nearest Te (at first 2.57 to 2.68 Å away) move by up to 0.3 Å outwards.", "At a charge of −1 it or the atoms near it can rearrange, but the best such structure that was found misses being stable by 0.02 eV where it comes nearest: its 4 nearest Te (at first 2.57 to 2.68 Å away) move by up to 0.5 Å outwards and 0.8 Å inwards.", "At a charge of −1 the defect can capture an electron from the conduction-band bottom, which frees 0.92 eV. The atoms then move, by 11.9 amu^½ Å in mass-weighted distance, and give 0.62 eV to phonons, so the emission peaks at 0.30 eV. Of that relaxation, 0.07 eV is the correction for the cell's size, mostly for the ions' polarisation beyond it. The motion and its forces are only those within the cell. By the forces that set off that motion, the phonons' mean energy is 14 meV, and so the Huang–Rhys factor is 46. That makes the band 0.22 eV wide at half its height in the cold, and 0.43 eV at 300 K. The two states' parabolas cross 0.04 eV up, which is the classical barrier to capture without light. Any error in HSE06's gap passes into these energies. This capture is at the level (−1/−2), 0.50 eV above the valence-band top and 0.92 eV below the conduction-band bottom. That isn't among the levels above, since the state at a charge of −1 misses being stable by 0.02 eV where it comes nearest. In that state, its 4 nearest Te (at first 2.57 to 2.68 Å away) move by up to 0.5 Å outwards and 0.8 Å inwards. Stiff modes rule the phonons' mean energy, so the Huang–Rhys factor is a lower bound. By these energies so much of what the capture frees goes to phonons that it would hardly give light, so its peak and width are only for information. In our tests in GaN, this method's emission peaks were 0.15 to 0.9 eV too low.", "Not every starting structure settled in the search for a distortion that traps a hole at a charge of −1, so a lower state at a charge of 0 may have been missed.", "These further numbers aren't settled. A state at a charge of 0 isn't counted, since a carrier might trap itself more deeply. If it is counted, then by r²SCAN+rVV10's own states, at +3, +2, +1, 0, −1, −2 and −3, the metastable (0/−1) lies 0.38 eV above the valence-band top, and (+1/−2) lies 0.53 eV above the valence-band top. At a charge of 0 the search for a trapped hole found one that is bound by 0.22 eV, but its level reached the gap's other edge, where this method can't follow it. The distortion that traps the hole costs 0.44 eV, so that its light would peak at 0.76 eV.", "With the Fermi level less than 0.39 eV below the conduction-band bottom its energy is below zero, so it would form until it had pushed the Fermi level back.", "At a charge of +2, where it isn't stable, the last carriers may be the band's own, which only so small a cell holds near the defect. Only the nearest neighbours are listed, so longer bonds may be left out."]}, "run_times": {"this_property": ["Our DFT code, r²SCAN single point, 2 runs (7 atoms): 9 s (48 k-points) and 14 s (180 k-points) on 4 vCPUs (AMD EPYC).", "Our DFT code, r²SCAN single point with band energies, 4 runs (7 atoms): from 9 s (48 k-points, bands at 10 k-points) to 16 s (48 k-points, bands at 61 k-points) on 4 vCPUs (AMD EPYC), summing to 54 s.", "Our DFT code, HSE06 single point with band energies (7 atoms, 81 k-points, bands at 8 k-points): 2.5 min on 16 vCPUs (AMD EPYC).", "Our DFT code, r²SCAN DFPT Γ-point phonons, permittivity and Born charges with their ground state (7 atoms, 81 k-points, 192-point k-mesh for the density and further k-points of its own for the field's response): 77 s on 16 vCPUs (AMD EPYC).", "pydefect, finite-size charge corrections, 33 runs: 2 to 4 s each on 4 vCPUs, summing to 89 s.", "Its runs, timed or not, include those on the perfect crystal, and any on an element, but not those behind its hull of competing phases."]}}